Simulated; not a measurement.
{"fragment": "Rh(C2H4)", "formula": "RhC2H4", "covered_by": "Al*, 12 in the cell, or 11.9 a nm²", "face": "RhAl(110)", "about": "Part of a network of reactions for the thermal atomic layer deposition of RhAl on itself. The slab was cut from the crystal at rev-vdW-DF2's lattice (a = 2.990 Å), and is 6.4 Å thick, with its lowest 50% of atoms held and Al and Rh outermost. In rev-vdW-DF2 it had the lowest surface energy of 8 endings of 5 low-index faces that aren't polar, each in its smallest cell, at chemical potentials midway between those of the film's equilibria with its two neighbouring solids. In rev-vdW-DF2's tests of this slab with Cl, CO and an adatom, a finer k-mesh than the energies' moved an energy of adsorption by up to 0.04 eV (2.3%), a wider cell (where the site was the same) by 0.009 eV (0.5%), and more held layers by 0.06 eV (3.7%), where the percentages are of those energies' mean size.", "method": "Plane-wave PAW DFT in our DFT code. rev-vdW-DF2 made the structures and vibrations, from starts that learned potentials proposed, and r²SCAN+rVV10, optB88-vdW and RPBE are single points on those structures. optB88-vdW is close kin to rev-vdW-DF2, so their agreement shows little. RPBE has no dispersion, so it binds large fragments too weakly, to the slab and to each other. A star marks what is adsorbed. Energies are electronic, with no zero-point energy unless they say so. PET-MAD ran with D3 dispersion. The slab is Al32Rh32, with its lowest 32 atoms held, in a cell of 1.01 nm² by 25 Å, with a dipole correction. Its k-mesh is 2×2 shifted for structures and 3×3 for energies, which are extrapolated from a Gaussian smearing of 0.2 eV. Each energy had a search for lower electronic states. rev-vdW-DF2's also tested for a magnet, and the other methods have spin only where it found one. In a bond or a structure the slab's atoms are marked (s) and the layer's (l), and z is from the slab's highest atom under the layer alone. Atoms count as bonded within 1.22 times the sum of their covalent radii plus 0.1 Å, and hollows of different stacking aren't told apart. Wavenumbers are with the slab held still, so by the reduced mass the stretch of a bond to one of its atoms is too low, by up to about half where that atom is much the lighter. The layer is held still too, so the stretch of a heavy atom's bond to one of its light atoms can be several times too low. The layer serves as the surface. Its atoms stay near their places in the lowest arrangement found in which all touch the slab, and none of the slab's moves by over about 1.8 Å. Each energy is taken against that layer alone. Whatever the equation names is added to the whole layer. Whether such a layer would form, or last at a process's temperature, isn't tested here.", "the_layer_alone_in_rev-vdW-DF2": {"copies_by_their_bonds": {"Al to 2 Al and 2 Rh": 8, "Al to 2 Al": 4}, "contacts_of_bonding_length_between_copies": {"Al–Al": 20}}, "known_errors": ["Against 9 binding energies of H, O and small molecules on Ru, Rh and Ir, derived from measurements, the mean absolute error was 0.33 eV (29% of the mean size) in rev-vdW-DF2, 0.49 (43%) in r²SCAN+rVV10, 0.33 (29%) in optB88-vdW and 0.29 (25%) in RPBE. In rev-vdW-DF2, all of them were too strong. RPBE's error is mostly that of NH₃ and two alkanes, which it binds too weakly or not at all. In rev-vdW-DF2, 7 differences between them of over 0.2 eV (0.61 on average) were 25% off, and 100% had the right sign. So rev-vdW-DF2 missed our pass mark (0.2 eV and 25%, with differences under 50% off and 85% right in sign). Trends between faces are barely tested. No measured case had a halogen, a precursor or a large ligand, or was on Mo or a compound.", "In all 26 whole reactions that were checked against tabulated enthalpies (of metal halides, carbonyls and RuO₄), all four methods put the way from the gaseous precursor to the film too far uphill, by a mean 1.6 to 1.9 eV a molecule (47% to 57% of the mean size). Their spread doesn't show this error, and how it's shared among the steps is unknown.", "That check is of clean faces. Among spectators only two values were checked, water's binding among O on Ru and CO's barrier to burning among O on Rh (with 0.44 of a layer, against the measured 0.5), and the mean absolute error was 0.18 eV (20% of the mean size) in rev-vdW-DF2, 0.33 (37%) in r²SCAN+rVV10, 0.18 (21%) in optB88-vdW and 0.27 (30%) in RPBE. These are too few for a pass.", "A lower arrangement may exist. A fragment that is no step's reactant has seldom had such a start.", "Of 161 random states and tops on covered faces, a search twice as long from another seed found one lower by over 0.1 eV for 29 (18%), by 1.12 eV at most, and only a higher one for 25. It found one for 1 of the 2 that had none.", "In 14 random cases with no spin in the narrower cells, VASP's r²SCAN+rVV10 gave the saddles' heights over their two ends within 0.008 eV of this program's on average (1.0% of their mean size), and 0.04 eV at worst."], "search": "The learned potential PET-MAD relaxed 112 starts, and then 64 changes to the lowest. Another learned potential relaxed the lowest again, with more starts. DFT relaxed 3 of the proposed structures.", "reaction": "Rh(solid) + 2 CH4(g) → Rh(C2H4)* + 2 H2(g)", "its_energy_eV": {"covered": {"rev-vdW-DF2": 0.02, "r²SCAN+rVV10": -0.06, "optB88-vdW": 0.07, "RPBE": 0.45, "range": "0.51 eV, 340% of their mean size (0.13 eV without RPBE)", "signs": "differ"}, "clean": {"rev-vdW-DF2": 2.0, "r²SCAN+rVV10": 2.11, "optB88-vdW": 1.89, "RPBE": 2.33}}, "rise_from_the_clean_face_eV": {"rev-vdW-DF2": -1.98, "r²SCAN+rVV10": -2.17, "optB88-vdW": -1.82, "RPBE": -1.87, "range": "0.35 eV, 18% of their mean size (0.35 eV without RPBE)", "signs": "agree"}, "in_rev-vdW-DF2": {"bonded": "Rh to 8 Al", "bonded_on_the_clean_face": "Rh to 2 Al and 2 Rh", "bonds_to_the_slab_Å": {"Rh1–Al(l)": [2.65, 2.65, 2.65, 2.65, 3.0, 3.01], "Rh1–Al(s)": [2.82, 2.83]}, "own_bonds_Å": {"Rh1–C2": 2.25, "C2–H3": 1.09, "C2–H4": 1.09, "Rh1–C5": 2.25, "C2–C5": 1.4, "C5–H6": 1.09, "C5–H7": 1.09}, "bader_charge_e": -1.49, "bader_charges_e": {"Rh1": -1.36, "C2": -0.12, "H3": 0.03, "H4": 0.03, "C5": -0.12, "H6": 0.03, "H7": 0.03}, "work_function_eV": {"the_layer_alone": 4.58, "with_it": 4.09}, "wavenumbers_cm-1": "71 73 83 102 122 138 291 413 674 809 890 917 939 1188 1203 1415 1483 3024 3026 3092 3115", "structure_Å": "Rh1 0.00 0.00 2.36; C2 0.57 -0.40 4.50; H3 0.49 -1.47 4.73; H4 1.55 0.04 4.73; C5 -0.58 0.40 4.50; H6 -1.55 -0.04 4.73; H7 -0.49 1.46 4.73; Al(s) 0.87 1.23 -0.03; Al(s) -0.87 -1.22 -0.03; Al(l) 1.74 2.46 2.50; Al(l) 2.62 -0.04 2.01; Al(l) -2.63 0.05 2.01; Al(l) -1.73 -2.45 2.50; Al(l) -0.92 2.46 2.01; Al(l) 0.92 -2.46 2.01"}, "run_times": ["a search for a fragment's layers with the learned potential PET-MAD (84 atoms): 952 s on 16 vCPUs (AMD EPYC).", "anneals by molecular dynamics, and relaxations with a learned potential, and not DFT (76 atoms): 121 s on one shared H100.", "relaxations with a learned potential, and not DFT, 2 runs (76 to 83 atoms): 1 to 10 s each on one shared H100.", "rev-vdW-DF2 relaxation of a slab in our DFT code, 7 runs (76 to 83 atoms): 30 to 166 s each on 16 vCPUs (AMD EPYC).", "rev-vdW-DF2 single point on a slab in our DFT code, with a search for lower electronic states, 4 runs (76 to 83 atoms): 47 to 539 s each on 16 vCPUs (AMD EPYC, Intel Xeon).", "a search for a fragment's poses with the learned potential PET-MAD (83 atoms): 654 s on 16 vCPUs (AMD EPYC).", "r²SCAN+rVV10 single point on a slab in our DFT code, with a search for lower electronic states, 2 runs (76 to 83 atoms): 81 to 134 s each on 16 vCPUs (AMD EPYC, Intel Xeon).", "optB88-vdW single point on a slab in our DFT code, with a search for lower electronic states, 2 runs (76 to 83 atoms): 41 to 60 s each on 16 vCPUs (AMD EPYC).", "RPBE single point on a slab in our DFT code, with a search for lower electronic states, 2 runs (76 to 83 atoms): 22 to 27 s each on 16 vCPUs (AMD EPYC).", "rev-vdW-DF2 force constants of an adsorbate by finite differences in our DFT code, 2 runs (83 atoms): 382 to 644 s each on 16 vCPUs (Intel Xeon)."]}